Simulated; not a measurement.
{"formula": "Ca2BeSi2O7", "space_group": "P-42_1m", "property": "effective masses", "method": {"name": "r²SCAN without spin–orbit coupling or phonons, as the bare bands' conductivity masses, averaged over each edge's carriers at 300 K", "program": "The DFT code and BoltzTraP2 26.3.1", "known_error": "We have no test on bands as narrow as its holes', whose masses depend strongly on the functional, and whose real carriers often hop as small polarons, while in our tests the electrons' masses of 12 semiconductors were 8% off HSE06's."}, "notes": ["A carrier's mass is the harmonic mean over directions.", "The distance to the next band is the least at one k-point, among the states within 0.1 eV of the edge.", "Coordinates of k are in the reciprocal axes of the conventional cell.", "The remaining notes are on the crystal's structure and ground state.", "The gap in r²SCAN is typically 20 to 30% too narrow, by our tests."], "caution": "Some of these results are doubtful; see the notes after them.", "values": {"electron_mass_mₑ": 0.53, "electron_masses_by_direction_mₑ": {"in the ab plane": 0.5, "along c": 0.58}, "electron_density_of_states_mass_mₑ": 0.52, "effective_density_of_conduction_states_at_300_K_per_cm3": 9.4e+18, "conduction_bottom_at": "Γ", "distance_to_the_next_conduction_band_eV": 1.29, "hole_mass_mₑ": 4.1, "hole_masses_by_direction_mₑ": {"in the ab plane": 3.0, "along c": 15}, "hole_density_of_states_mass_mₑ": 12, "effective_density_of_valence_states_at_300_K_per_cm3": 1e+21, "valence_top_at": "near k = (0.32, 0.26, 0.5)", "distance_to_the_next_valence_band_eV": 0.0}, "structure": {"cell": {"a": 7.411, "c": 4.984}, "sites": [["Ca", "4e", 0.164, 0.664, 0.4872], ["Be", "2a", 0, 0, 0], ["Si", "4e", 0.3526, 0.8526, 0.0397], ["O", "2c", 0, 0.5, 0.8338], ["O", "4e", 0.3598, 0.8598, 0.7185], ["O", "8f", 0.0863, 0.1647, 0.8185]], "relaxed_in": "r²SCAN", "starting_structure": "a measured one from the Crystallography Open Database"}, "ground_state": {"method": "r²SCAN", "program": "dft", "energy_above_hull_meV_per_atom": 0, "magnetic_order": "none"}, "notes_on_the_results": {"notes": ["A check of the slopes at some points suggests that the interpolation makes the holes about 8% too light."]}, "run_times": {"this_property": ["r²SCAN single point with band energies, 6 runs (24 atoms, 45 k-points): from 9 s (bands at 30 k-points) to 29 s (bands at 320 k-points) on 16 vCPUs (AMD EPYC), summing to 2.1 min.", "r²SCAN single point with band energies (24 atoms, 45 k-points, bands at 1 k-point): 10 s on 4 vCPUs (AMD EPYC).", "BoltzTraP2, band interpolation and Boltzmann transport (24 atoms, 7 bands, 632 irreducible k-points): 14 s on 4 vCPUs (AMD EPYC).", "Together these used 36 vCPU-minutes."]}}